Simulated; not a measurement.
{"formula": "Mg3RhIn3Ge2", "space_group": "P-62m", "property": "Bader charges", "method": {"name": "r²SCAN, with Bader's analysis of the density", "program": "our DFT code", "known_error": "In our tests on over 100 crystals, our DFT code's and VASP's mean charges of an element differed by 0.01 e in the median, and by about 0.3 e at most, in perchlorates, where our DFT code's match a calculation with all the electrons."}, "notes": ["A Bader charge is not an oxidation state: in a salt it's usually smaller, and in an alloy it also counts how the atoms share the space.", "Our own script averages the atoms' charges, and gives any maximum of the density on a bond between two like atoms of a non-metal or metalloid to those atoms.", "Electrons between the atoms, as in an electride, count as an atom's unless the density has a maximum there."], "structure": {"cell": {"a": 7.324, "c": 3.923}, "sites": [["Mg", "3f", 0.3838, 0, 0], ["Rh", "1a", 0, 0, 0], ["In", "3g", 0.7439, 0, 0.5], ["Ge", "2d", "1/3", "2/3", 0.5]], "relaxed_in": "r²SCAN", "starting_structure": "a calculated one from the Alexandria database"}, "values": {"mean_charges_e": {"Mg": 1.57, "Rh": -1.74, "In": 0.07, "Ge": -1.6}, "mean_basin_volumes_Å3": {"Mg": 7.1, "Rh": 26.1, "In": 23.0, "Ge": 32.9}}, "ground_state": {"method": "r²SCAN", "program": "our DFT code", "energy_above_hull_meV_per_atom": 102, "magnetic_order": "none"}, "run_times": {"this_property": ["Our DFT code, r²SCAN single point with Bader charges (9 atoms, 637 k-points): 27 s on 4 vCPUs (AMD EPYC)."]}}